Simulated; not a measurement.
{"formula": "Sr2Ca7", "space_group": "P-62m", "property": "electric field gradients and quadrupole couplings", "method": {"name": "r²SCAN", "program": "dft", "known_error": "In our tests on 74 crystals, none a known magnet or with a U, 83 quadrupole couplings lay typically 10% from the measured ones, but small ones can be far off, and in four salts with nearly degenerate d orbitals Fe's Mössbauer splittings were mostly 1.6 to 3 times too large."}, "notes": ["The gradients are for atoms at rest. Vzz is the tensor's principal value of largest size. A coupling is the size of eQVzz/h, for the isotope's tabulated quadrupole moment Q (Stone, IAEA, INDC(NDS)-0833, 2021). A site's number counts its element's sites in the structure's order."], "caution": "Some of these results are doubtful; see the notes after them.", "values": {"sites": {"Sr": {"Vzz_1e21_V_per_m2": 1.81, "asymmetry": 0.0, "isotope": "87Sr", "quadrupole_coupling_size_MHz": 13.3, "highest_NQR_line_MHz": 2.22}, "Ca1": {"Vzz_1e21_V_per_m2": -0.13, "asymmetry": 0.0, "Vzz_axis": "along c (towards a neighbouring Ca)", "isotope": "43Ca", "quadrupole_coupling_size_MHz": 0.128, "highest_NQR_line_MHz": 0.027}, "Ca2": {"Vzz_1e21_V_per_m2": -0.35, "asymmetry": 0.31, "Vzz_axis": "along c (towards a neighbouring Ca)", "isotope": "43Ca", "quadrupole_coupling_size_MHz": 0.349, "highest_NQR_line_MHz": 0.074}, "Ca3": {"Vzz_1e21_V_per_m2": 0.31, "asymmetry": 0.23, "Vzz_axis": "along c (towards a neighbouring Ca)", "isotope": "43Ca", "quadrupole_coupling_size_MHz": 0.305, "highest_NQR_line_MHz": 0.065}}}, "structure": {"cell": {"a": 11.079, "c": 3.891}, "sites": [["Sr", "2c", "1/3", "2/3", 0], ["Ca", "1b", 0, 0, 0.5], ["Ca", "3f", 0.3073, 0, 0], ["Ca", "3g", 0.6529, 0, 0.5]], "relaxed_in": "r²SCAN", "starting_structure": "a calculated one from the Alexandria database"}, "ground_state": {"method": "r²SCAN", "program": "dft", "energy_above_hull_meV_per_atom": 47, "magnetic_order": "ferromagnetic"}, "notes_on_the_results": {"notes": ["The run for the nuclei lost most of the crystal's weak moments, so its values aren't those of the magnetic state.", "At Ca1, a coarser mesh of k-points changes the gradient by 21%.", "At Ca3, a coarser mesh of k-points changes the gradient by 7%.", "At Sr, a coarser mesh of k-points may change the gradient by up to a quarter, or by 0.04 × 10²¹ V/m² where it is small.", "The remaining notes are on the crystal's structure and ground state.", "Another structure of this formula, one from Alexandria in space group P-31m, lies 24 meV per atom below the crystal.", "DFT often gives a metal weak moments that the real one lacks, so this one's may not be real."]}, "run_times": {"this_property": ["r²SCAN single point with electric field gradients, 2 runs (9 atoms, spin-polarised): 89 s (576 k-points) and 5.0 min (1,344 k-points) on 16 vCPUs."]}}